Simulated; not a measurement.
{"property": "formation energy and charge levels of a defect in a 2D semiconductor or insulator", "host": "monolayer InSe (GaSe type)", "formula": "InSe", "defect": "a vacancy on a site of Se", "symbol": "v_Se", "series": ["Atoms on a site of Se, in monolayer InSe, with what is put in changing", "Monolayers with a vacancy on the site of an anion, with the host changing"], "method": "Plane-wave PAW DFT in our DFT code, on a free-standing monolayer that repeats only in its plane, with no symmetry and no vibrations. r²SCAN+rVV10 made 66 rough relaxations in a cell of 36 sites at one k-point, from different sites, remade bonds, random moves and net spins, and from the lowest neutral shapes among 120 relaxations in the learned potential PET-MAD and in another. r²SCAN+rVV10 relaxed the lowest few at each charge in the main cell of 144 sites at Γ, and HSE06, which has no dispersion here, relaxed the lowest few of those, and each charge's shape at the next. r²SCAN+rVV10 also tried HSE06's lowest. rev-vdW-DF2 relaxed only r²SCAN+rVV10's lowest, or failing that HSE06's. Each of these three functionals has its own lattice, which is held. Forces were brought under 0.025 eV/Å. The charges from −2 to +2 were tried. The screened hybrid is a single point on HSE06's structure. It is r²SCAN with a share of exact exchange that follows the sheet's calculated screening, from 14% at short range to 100% at long range. Spin–orbit coupling is only in the values that name it, which are single points with any moment along the normal. Each listed charge's lowest state in the main cell was tested by our DFT code's search for lower electronic states. A charged cell is corrected to a lone defect by our own form of the dielectric-slab correction (after Komsa and others, Phys. Rev. X 4, 031044), with r²SCAN+rVV10's static polarisabilities and the far atoms' potentials. The large cell has 256 sites.", "lab_check_and_known_error": "This kind missed its lab check for levels, sites and ionisation energies, and passed it for the type of doping. The levels were measured by tunnelling in Mo and W dichalcogenides on substrates, while these sheets are free, and are themselves uncertain by 0.1 to 0.35 eV. With spin–orbit shifts added, HSE06's one-electron levels missed 21 measured depths by 0.30 eV on average (14% of the gap, against a mark of 10%), mostly by being shallower, and ordered 87% of clearly different pairs rightly. Its charge transition levels missed 12 by 0.29 eV (15%), the screened hybrid's by 0.27 (14%), and both ordered only 55% rightly. HSE06 had the measured type of doping in 24 of 26 cases, and the site, shape or spin in 10 of 14, some of them measured on thicker crystals, and two hosts' ionisation energies missed by 3% on average. Before doubtful measurements were set aside those were 25 of 29, 10 of 15 and, for three hosts, 6%. No formation energy was checked against a measurement. In r²SCAN+rVV10, and mostly in Mo and W dichalcogenides, a cell about twice as large moved formation energies and levels by 0.02 eV on average (under 1% of the mean energy or gap), though a shallow carrier's can move by 0.2. In that functional VASP repeated 49 formation energies to 0.02 eV on average (0.7% of their mean size), and 99 levels to under 0.01 eV (0.3% of the gap). In 59 cases from across this kind, a search with three times the starts found an HSE06 state that was over 0.1 eV lower (4% of a typical gap) at 10 of 195 charges, by up to 0.85 eV, though at none in a Mo or W dichalcogenide.", "definitions": "A defect counts as named while its guests stay near their sites and no other atom leaves its own by most of a bond. Other defects of the same atoms, such as swaps, weren't searched in full. Charge transition levels are thermodynamic, between the lowest shapes and spins found at each charge, and include the weakly screened energy of charging a sheet in vacuum. Of the band gaps, only the screened hybrid's and G₀W₀'s have that energy too, so a level just beyond another method's edge (a negative depth) can be inside a free sheet's gap. The screened hybrid's depths can be a few tenths of an eV too large, as its gap is mostly wider than G₀W₀'s and lacks spin–orbit coupling. A substrate or a dielectric would narrow the gap, and make donors and acceptors shallower. A carrier spreads over the cell if its mean weight on the outer half of the atoms is over 60% of that on all. A charge that is only such a carrier isn't counted, and a method that doesn't hold a charge has no value for its levels. A defect that is positive at mid-gap acts as a donor, and one that is negative as an acceptor, while a neutral one may still be a deep trap. There two charges are given where a level lies within 0.1 eV, and a neutral defect's spread carrier counts as given up. The screening length is 2π times the in-plane polarisability. One-electron levels are Kohn–Sham eigenvalues above that method's valence band, aligned by the far atoms with no charge correction. They're among the ten bands on either side of the last filled one, less those that spread over the cell. Without spin or spin–orbit coupling each holds two electrons. HSE06's solid reservoirs have r²SCAN+rVV10's cells, which are scaled to its own minimum unless they hold layers, chains or molecules. In a limit that is rich in one of the host's elements, the monolayer sets the other's, and no further compound is considered. A method in which the monolayer is unstable against its elements has no such limits. Heights count from the bent sheet, and nearest atoms are in Å from the defect's middle, with z along the normal. Moments are Hirshfeld's. A small v is a vacancy.", "notes": ["In HSE06 the charge +2 is stable over less than 0.15 eV, which is within the method's error.", "In HSE06 the charge -1 is stable over less than 0.15 eV, which is within the method's error."], "host_values": {"lattice_constants_Å": {"HSE06": [4.039], "r²SCAN+rVV10": [4.007], "rev-vdW-DF2": [4.049]}, "bonds_in_HSE06_Å": {"In–Se": [2.65], "In–In": [2.8]}, "band_gap_eV": {"HSE06": 2.27, "screened hybrid": 3.18, "r²SCAN+rVV10": 2.07, "rev-vdW-DF2": 1.46, "r²SCAN+rVV10 with spin–orbit coupling": 2.05, "G₀W₀ from r²SCAN, on HSE06's structure": 3.02}, "valence_band_from_the_vacuum_eV": {"HSE06": -6.43, "screened hybrid": -6.95, "r²SCAN+rVV10": -6.27, "rev-vdW-DF2": -6.16, "r²SCAN+rVV10 with spin–orbit coupling": -6.24}, "static_screening_length_in_r²SCAN+rVV10_Å": 40.1, "carriers_trapped_by_the_perfect_sheet": {"about": "In the same cells and methods, the sheet with no defect was searched for a pair of holes or of electrons that traps itself, from joined atoms and broken bonds, and in HSE06 for a single carrier, from a few distortions. A positive depth means that they are lower trapped than in the band, and a negative one that the state is metastable. No barrier to trapping was calculated, and none of this was checked against a measurement.", "states": [{"carriers": "a hole", "structure_in_HSE06": "No bond is made or broken. The largest moment is 0.09 μB, on Se.", "transition": "(+1/0)", "above_the_valence_band_eV": {"HSE06": -0.24, "screened hybrid": 0.2}}, {"carriers": "two holes", "structure_in_HSE06": "One In lies 1.09 Å outwards from a site of In, with 3 Se at 2.52 Å. One In lies 1.09 Å outwards from a site of In, with 3 Se at 2.52 Å. Those two sites are 2.80 Å apart, one above the other.", "transition": "(+2/0)", "above_the_valence_band_eV": {"HSE06": -0.41, "screened hybrid": -0.05, "r²SCAN+rVV10": -0.74}}]}, "formation_energy_eV_per_formula_unit": {"HSE06": -1.29, "r²SCAN+rVV10": -1.2, "rev-vdW-DF2": -0.89}}, "formation_energy_when_neutral_eV": {"from solid Se (P3_121)": {"HSE06": 2.51, "r²SCAN+rVV10": 2.41, "rev-vdW-DF2": 2.01, "r²SCAN+rVV10 in the large cell": 2.42}, "In-rich": {"HSE06": 1.22, "r²SCAN+rVV10": 1.21, "rev-vdW-DF2": 1.12}, "Se-rich": {"HSE06": 2.51, "r²SCAN+rVV10": 2.41, "rev-vdW-DF2": 2.01}}, "charge_with_the_Fermi_level_at_mid_gap": {"HSE06": "0", "screened hybrid": "0", "r²SCAN+rVV10": "0", "rev-vdW-DF2": "0"}, "charges_stable_within_the_gap": {"HSE06": [2, 1, 0, -1], "screened hybrid": [2, 1, 0, -1]}, "charge_transition_levels": [{"transition": "(+2/+1)", "from_the_vacuum_eV": {"HSE06": -6.34, "screened hybrid": -6.46, "r²SCAN+rVV10": -6.57, "rev-vdW-DF2": -6.56, "r²SCAN+rVV10 with spin–orbit coupling": -6.56, "r²SCAN+rVV10 in the large cell": -6.58}, "above_the_valence_band_eV": {"HSE06": 0.1, "screened hybrid": 0.48, "r²SCAN+rVV10": -0.3, "rev-vdW-DF2": -0.4, "r²SCAN+rVV10 with spin–orbit coupling": -0.32, "r²SCAN+rVV10 in the large cell": -0.31}, "below_the_conduction_band_eV": {"HSE06": 2.17, "screened hybrid": 2.69, "r²SCAN+rVV10": 2.37, "rev-vdW-DF2": 1.86, "r²SCAN+rVV10 with spin–orbit coupling": 2.37, "r²SCAN+rVV10 in the large cell": 2.38}}, {"transition": "(+1/0)", "from_the_vacuum_eV": {"HSE06": -6.07, "screened hybrid": -6.14, "r²SCAN+rVV10": -6.17, "rev-vdW-DF2": -6.15, "r²SCAN+rVV10 with spin–orbit coupling": -6.16, "r²SCAN+rVV10 in the large cell": -6.18}, "above_the_valence_band_eV": {"HSE06": 0.36, "screened hybrid": 0.81, "r²SCAN+rVV10": 0.1, "rev-vdW-DF2": 0.01, "r²SCAN+rVV10 with spin–orbit coupling": 0.08, "r²SCAN+rVV10 in the large cell": 0.09}, "below_the_conduction_band_eV": {"HSE06": 1.9, "screened hybrid": 2.37, "r²SCAN+rVV10": 1.97, "rev-vdW-DF2": 1.45, "r²SCAN+rVV10 with spin–orbit coupling": 1.97, "r²SCAN+rVV10 in the large cell": 1.98}}, {"transition": "(0/-1)", "from_the_vacuum_eV": {"HSE06": -4.24, "screened hybrid": -4.35, "r²SCAN+rVV10": -4.28, "rev-vdW-DF2": -4.4, "r²SCAN+rVV10 with spin–orbit coupling": -4.28, "r²SCAN+rVV10 in the large cell": -4.29}, "above_the_valence_band_eV": {"HSE06": 2.19, "screened hybrid": 2.6, "r²SCAN+rVV10": 1.99, "rev-vdW-DF2": 1.75, "r²SCAN+rVV10 with spin–orbit coupling": 1.96, "r²SCAN+rVV10 in the large cell": 1.98}, "below_the_conduction_band_eV": {"HSE06": 0.07, "screened hybrid": 0.58, "r²SCAN+rVV10": 0.08, "rev-vdW-DF2": -0.29, "r²SCAN+rVV10 with spin–orbit coupling": 0.09, "r²SCAN+rVV10 in the large cell": 0.09}}, {"transition": "(-1/-2)", "from_the_vacuum_eV": {"HSE06": -3.56, "screened hybrid": -3.6, "r²SCAN+rVV10": -3.55, "rev-vdW-DF2": -3.75, "r²SCAN+rVV10 with spin–orbit coupling": -3.54, "r²SCAN+rVV10 in the large cell": -3.55}, "above_the_valence_band_eV": {"HSE06": 2.87, "screened hybrid": 3.35, "r²SCAN+rVV10": 2.72, "rev-vdW-DF2": 2.4, "r²SCAN+rVV10 with spin–orbit coupling": 2.7, "r²SCAN+rVV10 in the large cell": 2.71}, "below_the_conduction_band_eV": {"HSE06": -0.61, "screened hybrid": -0.17, "r²SCAN+rVV10": -0.65, "rev-vdW-DF2": -0.94, "r²SCAN+rVV10 with spin–orbit coupling": -0.65, "r²SCAN+rVV10 in the large cell": -0.64}}], "agreement_of_the_methods": "HSE06, r²SCAN+rVV10 and rev-vdW-DF2 agree on the sign of the formation energy from the elements, and span 0.50 eV, or 20% of the largest. HSE06, screened hybrid, r²SCAN+rVV10 and rev-vdW-DF2 agree on its charge at mid-gap. From the vacuum, the 4 functionals' (+2/+1) levels span 0.23 eV, or 10% of HSE06's gap. From the vacuum, the 4 functionals' (+1/0) levels span 0.10 eV, or 4% of HSE06's gap. From the vacuum, the 4 functionals' (0/-1) levels span 0.16 eV, or 7% of HSE06's gap. From the vacuum, the 4 functionals' (-1/-2) levels span 0.20 eV, or 9% of HSE06's gap.", "states": [{"charge": 2, "method": "HSE06", "net_spin_μB": 0, "structure": "A site of Se is empty, and around it In–In is 4.90 Å, against 4.04 Å in the perfect sheet.", "one_electron_levels_in_the_gap_eV": {"HSE06": ["1.54: empty, 75% on In, 25% on Se"], "r²SCAN+rVV10 with spin–orbit coupling": ["1.09 (×2): empty", "1.90 (×2): empty", "1.98 (×4): empty"]}, "charge_correction_eV": 2.7, "nearest_atoms": ["In 0.00 -2.83 1.14", "In 2.45 1.42 1.14", "In -2.45 1.42 1.14", "Se 2.01 -3.48 2.62", "Se -2.01 -3.48 2.63", "Se -2.01 3.48 2.62", "Se 4.02 0.00 2.62", "Se 2.01 3.48 2.62", "Se -4.02 0.00 2.62"]}, {"charge": 1, "method": "HSE06", "net_spin_μB": 1, "structure": "A site of Se is empty, and around it In–In is 3.97 Å, against 4.04 Å in the perfect sheet.", "largest_moments_μB": ["In 0.18", "In 0.17", "In 0.17", "In 0.05", "In 0.05", "In 0.05"], "one_electron_levels_in_the_gap_eV": {"HSE06": ["0.46: up, filled, 66% on In, 34% on Se", "2.15 (×2): up, empty, 66% on In, 34% on Se", "1.14: down, empty, 69% on In, 31% on Se"], "r²SCAN+rVV10 with spin–orbit coupling": ["0.22: filled", "0.66: empty", "1.78: empty", "1.82: empty", "1.94: empty", "1.98: empty"]}, "charge_correction_eV": 0.68, "nearest_atoms": ["In 0.00 -2.28 1.19", "In -1.98 1.14 1.19", "In 1.99 1.15 1.18", "Se -1.97 3.39 2.56", "Se 1.95 -3.40 2.56", "Se -1.95 -3.41 2.56", "Se 1.97 3.39 2.56", "Se -3.93 0.01 2.56", "Se 3.93 0.01 2.56"]}, {"charge": 0, "method": "HSE06", "net_spin_μB": 0, "structure": "A site of Se is empty, and around it In–In is 3.39 and 3.41 (×2) Å, against 4.04 Å in the perfect sheet.", "one_electron_levels_in_the_gap_eV": {"HSE06": ["0.01 (×2): filled, 67% on Se, 33% on In", "0.40: filled, 58% on In, 42% on Se", "2.26 (×2): empty, 64% on In, 36% on Se"], "r²SCAN+rVV10 with spin–orbit coupling": ["0.01 (×2): filled", "0.31 (×2): filled", "1.90 (×2): empty", "1.94 (×2): empty"]}, "nearest_atoms": ["In 0.00 -1.96 1.26", "In -1.70 0.98 1.26", "In 1.71 0.99 1.25", "Se 1.91 -3.35 2.53", "Se -1.94 3.33 2.53", "Se -1.92 -3.35 2.53", "Se -3.86 0.01 2.53", "Se 3.86 0.02 2.53", "Se 1.94 3.33 2.53"]}, {"charge": -1, "method": "HSE06", "net_spin_μB": 1, "structure": "A site of Se is empty, and around it In–In is 3.10 (×2) and 3.76 Å, against 4.04 Å in the perfect sheet. Of the host's atoms, these have drawn together: In–In from 4.04 to 3.10 Å (×2).", "largest_moments_μB": ["In 0.18", "In 0.18", "In 0.09", "In 0.08", "In 0.08"], "one_electron_levels_in_the_gap_eV": {"HSE06": ["0.06: up, filled, 66% on Se, 34% on In", "0.12: up, filled, 66% on Se, 34% on In", "0.46: up, filled, 55% on In, 45% on Se", "1.55: up, filled, 64% on In, 36% on Se", "0.08: down, filled, 66% on Se, 34% on In", "0.15: down, filled, 65% on Se, 35% on In", "0.59: down, filled, 59% on In, 41% on Se", "2.20: down, empty, 65% on In, 35% on Se"], "r²SCAN+rVV10 with spin–orbit coupling": ["0.07 (×2): filled", "0.13 (×2): filled", "0.42: filled", "0.51: filled", "1.45: filled", "1.91: empty"]}, "charge_correction_eV": 0.67, "nearest_atoms": ["In 0.00 -1.63 1.39", "In -1.88 0.83 1.34", "In 1.88 0.83 1.34", "Se 1.91 -3.30 2.58", "Se -1.91 -3.30 2.58", "Se -1.97 3.28 2.54", "Se 1.97 3.28 2.53", "Se 4.08 0.00 2.63", "Se -4.08 0.00 2.63"]}, {"charge": -2, "method": "HSE06", "net_spin_μB": 0, "structure": "A site of Se is empty, and around it In–In is 2.93 (×2) and 3.91 Å, against 4.04 Å in the perfect sheet. Of the host's atoms, these have drawn together: In–In from 4.04 to 2.93 Å (×2).", "one_electron_levels_in_the_gap_eV": {"HSE06": ["0.00: filled, 63% on Se, 37% on In", "0.05: filled, 65% on Se, 35% on In", "0.16: filled, 66% on Se, 34% on In", "0.29: filled, 63% on Se, 37% on In", "0.68: filled, 56% on In, 44% on Se", "1.65: filled, 64% on In, 36% on Se"], "r²SCAN+rVV10 with spin–orbit coupling": ["0.01 (×2): filled", "0.05 (×4): filled", "0.16 (×2): filled", "0.30 (×2): filled", "0.65 (×2): filled", "1.58 (×2): filled"]}, "charge_correction_eV": 2.7, "nearest_atoms": ["In 0.00 -1.43 1.47", "In -1.96 0.74 1.43", "In 1.96 0.74 1.43", "Se -1.98 3.27 2.55", "Se 1.98 3.27 2.55", "Se 1.93 -3.32 2.66", "Se -1.93 -3.32 2.66"]}], "lowest_neutral_shapes_of_the_search": [{"method": "r²SCAN+rVV10, roughly, in the small cell", "above_the_lowest_eV": 0.0, "net_spin_μB": 0, "structure": "A site of Se is empty, and around it In–In is 3.37 and 3.40 (×2) Å, against 4.01 Å in the perfect sheet."}, {"method": "r²SCAN+rVV10, roughly, in the small cell", "above_the_lowest_eV": 0.02, "net_spin_μB": 0, "structure": "A site of Se is empty, and around it In–In is 3.15 and 3.71 (×2) Å, against 4.01 Å in the perfect sheet. Of the host's atoms, these have drawn together: In–In from 4.01 to 3.15 Å."}], "run_times": ["r²SCAN+rVV10 single point in our DFT code (36 atoms): 12 s on 4 vCPUs (AMD EPYC).", "r²SCAN+rVV10 rough relaxations of the search, up to eight in turn, in our DFT code, 16 runs (35 atoms): 21 to 1,028 s each on 4 vCPUs (AMD EPYC, Intel Xeon).", "relaxations with a learned potential, and not DFT (35 atoms): 6 s on one shared H100.", "relaxations with the learned potential PET-MAD, and not DFT (35 atoms): 87 s on 16 vCPUs (AMD EPYC).", "r²SCAN+rVV10 single point in our DFT code, 7 runs (143 to 144 atoms): 58 to 148 s each on 16 vCPUs (AMD EPYC).", "r²SCAN+rVV10 relaxation in our DFT code, 9 runs (143 atoms): 102 to 306 s each on 16 vCPUs (AMD EPYC).", "HSE06 single point in our DFT code (144 atoms): 15 s on one H200.", "HSE06 relaxation in our DFT code, 11 runs (143 atoms): 16 to 36 s each on one H200.", "HSE06 relaxation in our DFT code, 5 runs (143 atoms): 16 to 40 s each on one H100.", "HSE06 search for a lower electronic state in our DFT code, 2 runs (143 atoms): 52 to 57 s each on one H200.", "r²SCAN+rVV10 search for a lower electronic state in our DFT code, 5 runs (143 atoms): 170 to 375 s each on 16 vCPUs (AMD EPYC).", "screened hybrid single point in our DFT code (144 atoms): 53 s on one H200.", "screened hybrid single point with a search for a lower electronic state in our DFT code, 5 runs (143 atoms): 73 to 181 s each on one H200.", "rev-vdW-DF2 single point in our DFT code (144 atoms): 48 s on 16 vCPUs (AMD EPYC).", "rev-vdW-DF2 relaxation with a search for a lower electronic state in our DFT code, 5 runs (143 atoms): 84 to 280 s each on 16 vCPUs (AMD EPYC).", "r²SCAN+rVV10 spin–orbit single point in our DFT code (144 atoms): 18 s on one H200.", "r²SCAN+rVV10 spin–orbit single point with a search for a lower electronic state in our DFT code, 4 runs (143 atoms): 16 to 53 s each on one H200.", "r²SCAN+rVV10 single point in our DFT code (256 atoms): 119 s on 32 vCPUs (AMD EPYC).", "r²SCAN+rVV10 relaxation in our DFT code, 5 runs (255 atoms): 188 to 352 s each on 32 vCPUs (AMD EPYC).", "HSE06 search for a lower electronic state in our DFT code, 3 runs (143 atoms): 46 to 56 s each on one H100.", "r²SCAN+rVV10 spin–orbit single point with a search for a lower electronic state in our DFT code (143 atoms): 56 s on one H100."]}